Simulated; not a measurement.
{"step": "Co(acac)3* → Co(acac)2* + acac*", "abbreviations": {"acac": "acetylacetonate, C5H7O2"}, "face": "Co(0001)", "about": "Part of a network of reactions for the thermal atomic layer deposition of Co on itself. The slab was cut from the crystal at rev-vdW-DF2's lattice (a = 2.478, c = 4.003 Å), and is 6.0 Å thick, with its lowest 50% of atoms held. It's a magnet in rev-vdW-DF2, with up to 1.7 μB on an atom, and the learned potentials that proposed its structures take no spin. In rev-vdW-DF2's tests of this slab with Cl, CO and an adatom, a finer k-mesh than the energies' moved an energy of adsorption by up to 0.02 eV (1.2%), a wider cell (where the site was the same) by 0.01 eV (0.7%), and more held layers by 0.02 eV (0.9%), where the percentages are of those energies' mean size. r²SCAN+rVV10 makes the clean slab a stronger magnet than rev-vdW-DF2 does (1.80 μB an atom against 1.67), and can stand apart on it: counted from CH₄ and H₂, it puts a C atom 0.67 eV higher, against at most 0.13 on the pure metals without spin.", "method": "Plane-wave PAW DFT in our DFT code. rev-vdW-DF2 made the structures and vibrations, from starts that learned potentials proposed, and r²SCAN+rVV10, optB88-vdW and RPBE are single points on those structures. optB88-vdW is close kin to rev-vdW-DF2, so their agreement shows little, and RPBE has no dispersion, so it binds large fragments too weakly. A star marks what is adsorbed. Each fragment is alone in its cell on a clean face, where a film that grows is crowded and rough. Energies are electronic, with no zero-point energy unless they say so. The slab is Co100, with its lowest 50 atoms held, in a cell of 1.33 nm² by 27.5 Å, with a dipole correction. Its k-mesh is 2×2 shifted for structures and 2×2 shifted for energies, which are extrapolated from a Gaussian smearing of 0.2 eV. Each energy had a search for lower electronic states. rev-vdW-DF2's also tested for a magnet, and the other methods have spin only where it found one. Wavenumbers are with the slab held still, so by the reduced mass the stretch of a bond to one of its atoms is too low, by up to about half where that atom is much the lighter. Reactants and products are each at their lowest found, and apart, from runs that aren't among those timed here. For a metal complex that any cycle doses, a whole silane, H2, O2, O3 and N2O, that is only among the forms in which it lands from the gas. Free molecules and solids were relaxed in rev-vdW-DF2 too, in cells and meshes of their own, and each method has one cutoff for them and the slab. Atoms count as bonded within 1.22 times the sum of their covalent radii plus 0.1 Å, and hollows of different stacking aren't told apart.", "search": "The learned potential PET-MAD began 64 scans, and refined the lowest, which it also tried at 24 other places. Another learned potential climbed from 32 copies of the lowest tops. A second search began from a low pose of Co(acac)3* that DFT had relaxed. DFT tried 3 of the lowest paths, and a lower one may exist. Moves between sites and conformers are taken to be faster than the step. One calculator jumped between all these structures, which is the likely cause of any warning on its trajectory's energy.", "known_errors": ["Against 15 barriers of small molecules on Ru, Rh, Ir and NiAl, derived from measurements (three are those of functionals that match molecular beams, one of them RPBE), the mean absolute error was 0.41 eV (46% of the mean size) in rev-vdW-DF2, 0.50 (55%) in r²SCAN+rVV10, 0.35 (39%) in optB88-vdW and 0.16 (18%) in RPBE. On average rev-vdW-DF2 put the 7 from the gas 0.56 eV (77%) too low, the 5 splittings on the surface 0.29 eV (31%) too low and the 3 recombinations 0.28 eV (22%) too high. In rev-vdW-DF2, 29 differences between them of over 0.2 eV (0.87 on average) were 58% off, and 86% had the right sign. So rev-vdW-DF2 missed our pass mark (0.2 eV and 25%, with differences under 50% off and 85% right in sign). RPBE met it. Trends between faces are barely tested. No measured case had a halogen, a precursor or a large ligand, or was on Mo or a silicide.", "In all 26 whole reactions that were checked against tabulated enthalpies (of metal halides, carbonyls and RuO₄), all four methods put the way from the gaseous precursor to the film too far uphill, by a mean 1.6 to 1.9 eV a molecule (47% to 57% of the mean size). Their spread doesn't show this error, and how it's shared among the steps is unknown.", "A random 162 steps were searched again on PET-MAD alone, about three times as hard and from another seed. In rev-vdW-DF2 its top was over 0.1 eV lower (about 14% of a typical barrier) in 24, and that much higher in 11. Only 10 of the lower ones were converged saddles that lead to the products, and those were at most 0.5 eV lower.", "As a test of the program alone, VASP made r²SCAN+rVV10 single points on the same structures for 1099 steps of smaller fragments without spin. Its barriers differed from our DFT code's by a mean 0.004 eV (0.6% of their mean size), and by at most 0.03."], "outcome": "On the lowest proposed path DFT found no saddle, and its products relaxed straight back to the reactants. The path may rise further, so the barrier is a lower bound for it. The top is no stationary point: DFT relaxed it with its reacting coordinates held where PET-MAD's path was highest, and with springs on any other bond within the adsorbate that was about to part.", "top_above_the_reactants_eV": {"rev-vdW-DF2": 0.28, "r²SCAN+rVV10": 0.4, "optB88-vdW": 0.27, "RPBE": 0.15, "range": "0.25 eV, 91% of their mean size (0.13 eV without RPBE)"}, "top_above_the_free_molecule_eV": {"rev-vdW-DF2": -2.33, "r²SCAN+rVV10": -3.02, "optB88-vdW": -2.28, "RPBE": 2.11, "range": "5.13 eV, 211% of their mean size (0.74 eV without RPBE)", "signs": "differ, but only by RPBE's"}, "reaction_energy_eV": {"rev-vdW-DF2": -0.54, "r²SCAN+rVV10": -0.17, "optB88-vdW": -0.4, "RPBE": -0.06, "range": "0.48 eV, 164% of their mean size (0.37 eV without RPBE)", "signs": "agree"}, "rates": {"about": "By transition-state theory, at kT/h over the highest in free energy of the top and the two sides, with no tunnelling, diffusion or count of equivalent paths. Where two fragments meet, a constant is per site, and is to be multiplied by both coverages. The adsorbate's atoms vibrate harmonically on a rigid slab, with imaginary modes and those under 50 cm⁻¹ raised to that, which understates the entropy of what is loosely bound.", "°C": [200, 300, 400], "forward": {"rev-vdW-DF2_zero_point_change_to_the_top_eV": -0.02, "rev-vdW-DF2_prefactor_over_the_top_at_300_°C_per_s": "4.4e+12", "log10_rate_constant_per_s": {"rev-vdW-DF2": [9.9, 10.4, 10.7], "r²SCAN+rVV10": [8.6, 9.3, 9.8], "optB88-vdW": [10.0, 10.5, 10.8], "RPBE": [11.2, 11.5, 11.7], "range": [2.6, 2.2, 1.9], "range_without_RPBE": [1.4, 1.2, 1.0]}}, "backward": {"rev-vdW-DF2_zero_point_change_to_the_top_eV": -0.01, "rev-vdW-DF2_prefactor_over_the_top_at_300_°C_per_s": "8.2e+13", "log10_rate_constant_per_s": {"rev-vdW-DF2": [5.3, 6.8, 7.9], "r²SCAN+rVV10": [7.9, 9.0, 9.8], "optB88-vdW": [6.8, 8.1, 9.0], "RPBE": [11.7, 12.1, 12.4], "range": [6.4, 5.3, 4.5], "range_without_RPBE": [2.6, 2.2, 1.9]}}, "from_the_gas": {"about": "Of an ideal gas that is trapped at every collision, and then either leaves or takes this step, on 15 sites a nm².", "collisions_per_site_and_s_at_10_Pa": [4300.0, 3900.0, 3600.0], "log10_chance_per_collision": {"rev-vdW-DF2": [0.0, 0.0, 0.0], "r²SCAN+rVV10": [0.0, 0.0, 0.0], "optB88-vdW": [0.0, 0.0, 0.0], "RPBE": [-30.1, -26.4, -23.7], "range": [30.1, 26.4, 23.7], "range_without_RPBE": [0.0, 0.0, 0.0]}}}, "in_rev-vdW-DF2": {"apart": {"Co(acac)3*": "Co to 2 Co; O to 1 Co (×3); C to 1 Co (×5); O to 2 Co (×2); C to 2 Co", "Co(acac)2*": "Co to 2 Co; C to 1 Co (×5); O to 1 Co (×3)", "acac*": "C to 1 Co (×2); O to 2 Co (×2); C to 2 Co"}, "along_the_path": {"before": {"eV_against_the_top_on_the_structures_mesh": -0.25, "parting_Co1–O35_Å": 2.16, "bonded": "Co to 2 Co; O to 1 Co (×3); C to 1 Co (×5); O to 2 Co (×2); C to 2 Co"}, "top": {"eV_against_the_top_on_the_structures_mesh": 0.0, "parting_Co1–O35_Å": 2.68, "bonded": "Co to 3 Co; O to 1 Co (×3); C to 1 Co (×4); O to 2 Co (×2); C to 2 Co (×2)"}}, "at_the_top": {"bonds_to_the_slab_Å": {"Co1–Co(s)": [2.38, 2.53, 2.68], "O7–Co(s)": [2.09], "C20–Co(s)": [2.02], "O21–Co(s)": [2.06, 2.22], "C22–Co(s)": [2.19, 2.35], "C24–Co(s)": [2.06], "O29–Co(s)": [2.01], "C34–Co(s)": [2.01], "O35–Co(s)": [1.98], "C36–Co(s)": [2.21, 2.23], "C38–Co(s)": [2.02], "O43–Co(s)": [2.01, 2.02]}, "own_bonds_Å": {"C2–C6": 1.49, "Co1–O7": 1.91, "C6–O7": 1.3, "C6–C8": 1.4, "C8–C10": 1.41, "C10–C11": 1.51, "Co1–O15": 1.98, "C10–O15": 1.27, "C16–C20": 1.51, "Co1–O21": 1.97, "C20–O21": 1.38, "C20–C22": 1.46, "C22–C24": 1.46, "C24–C25": 1.51, "Co1–O29": 2.06, "C24–O29": 1.36, "C30–C34": 1.51, "C34–O35": 1.35, "C34–C36": 1.47, "C36–C38": 1.46, "C38–C39": 1.51, "C38–O43": 1.36}, "bader_charge_e": -2.09, "bader_charges_e": {"Co1": 1.0, "C2": -0.0, "C6": 0.69, "O7": -1.15, "C8": -0.05, "C10": 0.79, "C11": 0.01, "O15": -1.12, "C16": 0.03, "C20": 0.43, "O21": -1.06, "C22": -0.15, "C24": 0.49, "C25": 0.03, "O29": -1.07, "C30": 0.02, "C34": 0.5, "O35": -1.05, "C36": -0.18, "C38": 0.48, "C39": 0.03, "O43": -1.05}, "work_function_eV": {"clean": 5.22, "with_it": 3.67}, "d_band_centre_of_the_bonded_atoms_when_clean_eV": -1.39, "moment_of_the_cell_μB": {"clean": 165.6, "with_it": 165.52}, "largest_move_of_a_slab_atom_Å": 0.21, "wavenumbers_cm-1": "20 57 64 73 78 85 92 95 116 124 132 143 149 152 166 167 176 180 183 190 200 209 214 221 224 228 244 251 254 257 261 289 292 310 334 352 360 364 387 396 423 430 444 465 479 497 525 532 550 573 617 630 633 657 769 791 792 825 828 880 887 922 932 935 940 973 979 988 992 994 996 999 1006 1008 1011 1085 1095 1163 1166 1185 1206 1208 1223 1235 1252 1335 1336 1338 1341 1342 1344 1353 1365 1369 1397 1399 1403 1404 1408 1416 1418 1419 1421 1423 1425 1426 1493 1532 2886 2900 2903 2906 2907 2931 2951 2957 2970 2983 2991 3005 3007 3011 3012 3020 3029 3031 3037 3043 3105", "structure_Å": "Co1 0.00 0.00 2.07; C2 1.47 -3.79 3.23; H3 0.95 -4.35 2.43; H4 2.52 -3.69 2.89; H5 1.45 -4.35 4.17; C6 0.86 -2.43 3.36; O7 0.67 -1.78 2.25; C8 0.58 -1.89 4.62; H9 0.76 -2.54 5.47; C10 0.11 -0.59 4.89; C11 -0.12 -0.18 6.33; H12 0.00 -1.02 7.03; H13 -1.12 0.25 6.43; H14 0.60 0.61 6.60; O15 -0.13 0.31 4.02; C16 -1.59 3.59 2.97; H17 -0.80 4.30 2.68; H18 -1.34 3.18 3.97; H19 -2.55 4.13 3.03; C20 -1.67 2.45 1.98; O21 -0.46 1.88 1.70; C22 -2.87 1.62 1.96; H23 -3.74 2.14 2.39; C24 -3.00 0.17 2.05; C25 -4.09 -0.39 2.93; H26 -4.37 -1.41 2.61; H27 -4.99 0.25 2.92; H28 -3.71 -0.45 3.97; O29 -1.94 -0.68 1.96; C30 3.72 -0.47 2.91; H31 3.10 -1.30 2.57; H32 3.39 -0.19 3.93; H33 4.76 -0.83 2.96; C34 3.60 0.73 1.99; O35 2.37 1.24 1.81; C36 4.76 1.62 1.92; H37 5.64 1.20 2.41; C38 4.75 3.08 1.97; C39 5.59 3.76 3.02; H40 5.70 4.83 2.77; H41 6.59 3.31 3.10; H42 5.08 3.68 4.00; O43 3.61 3.76 1.65; Co(s) 0.48 -1.60 0.17; Co(s) -0.77 0.61 -0.10; Co(s) 1.69 0.58 0.07; Co(s) -2.15 2.78 0.05; Co(s) 0.34 2.79 0.03; Co(s) -3.36 0.63 0.08; Co(s) -2.08 -1.52 0.14; Co(s) 4.20 0.56 0.07; Co(s) 5.41 2.72 0.10; Co(s) 2.76 2.78 0.10; Co(s) 4.08 4.93 0.08"}}, "notes": ["Whatever has over nine atoms other than H is in a wider cell than the rest. Each energy is taken against its own cell's clean slab.", "In RPBE the reactant lies above the free molecule at this structure, so that method's rates here mean little."], "doubts": ["Some of these results are doubtful; see the notes after them."], "notes_on_the_results": {"doubts": ["Co(acac)3* changes the cell's moment by +0.1 μB in rev-vdW-DF2, but by +2.8 in r²SCAN+rVV10, so their magnetic states may differ.", "Co(acac)2* changes the cell's moment by -1.5 μB in rev-vdW-DF2, but by +0.7 in r²SCAN+rVV10, so their magnetic states may differ.", "The top changes the cell's moment by -0.1 μB in rev-vdW-DF2, but by +2.9 in r²SCAN+rVV10, so their magnetic states may differ.", "On PET-MAD the molecule broke as it landed in 40 of 112 tries, so it probably also has a faster way to split than this one."]}, "run_times": ["a search for a fragment's poses with the learned potential PET-MAD (143 atoms): 2,543 s on 16 vCPUs (AMD EPYC).", "a search for a step's saddles with the learned potential PET-MAD, 2 runs (143 atoms): 7,473 to 8,317 s each on 16 vCPUs (AMD EPYC).", "rev-vdW-DF2 search for a saddle and its ends in our DFT code, with the learned potential PET-MAD choosing the steps, 2 runs (143 atoms): 5,747 to 8,633 s each on 16 vCPUs (AMD EPYC).", "rev-vdW-DF2 relaxation of a slab in our DFT code (100 atoms): 225 s on 16 vCPUs (AMD EPYC).", "rev-vdW-DF2 single point on a slab in our DFT code, with a search for lower electronic states, 3 runs (100 to 143 atoms): 280 to 1,042 s each on 16 vCPUs (AMD EPYC, Intel Xeon).", "r²SCAN+rVV10 single point on a slab in our DFT code, with a search for lower electronic states, 2 runs (100 to 143 atoms): 720 to 1,245 s each on 16 vCPUs (AMD EPYC).", "optB88-vdW single point on a slab in our DFT code, with a search for lower electronic states, 2 runs (100 to 143 atoms): 462 to 644 s each on 16 vCPUs (AMD EPYC, Intel Xeon).", "RPBE single point on a slab in our DFT code, with a search for lower electronic states, 2 runs (100 to 143 atoms): 252 to 324 s each on 16 vCPUs (AMD EPYC).", "searches for saddles and their ends with a learned potential, and not DFT (143 atoms): 32 s on one shared H100.", "rev-vdW-DF2 relaxation of a held top in our DFT code, with the learned potential PET-MAD choosing the steps (143 atoms): 865 s on 16 vCPUs (Intel Xeon).", "rev-vdW-DF2 force constants of an adsorbate by finite differences in our DFT code, 8 runs (143 atoms): 1,736 to 7,693 s each on 16 vCPUs (AMD EPYC, Intel Xeon)."]}